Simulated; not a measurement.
{"property": "formation energy and charge levels of a defect in a 2D semiconductor or insulator", "host": "monolayer WTe₂ (2H)", "formula": "WTe2", "defect": "vanadium (V) on a site of W", "symbol": "V_W", "series": ["Atoms on a site of W, in monolayer WTe₂, with what is put in changing", "Monolayers with V on the site of a cation, with the host changing"], "method": "Plane-wave PAW DFT in our DFT code, on a free-standing monolayer that repeats only in its plane, with no symmetry and no vibrations. r²SCAN+rVV10 made 81 rough relaxations in a cell of 36 sites at one k-point, from different sites, remade bonds, random moves and net spins, and from the lowest neutral shapes among 120 relaxations in the learned potential PET-MAD and in another. r²SCAN+rVV10 relaxed the lowest few at each charge in the main cell of 108 sites at Γ, and HSE06, which has no dispersion here, relaxed the lowest few of those, and each charge's shape at the next. r²SCAN+rVV10 also tried HSE06's lowest. rev-vdW-DF2 relaxed only r²SCAN+rVV10's lowest, or failing that HSE06's. Each of these three functionals has its own lattice, which is held. Forces were brought under 0.025 eV/Å. The charges from −2 to +2 were tried. The screened hybrid is a single point on HSE06's structure. It is r²SCAN with a share of exact exchange that follows the sheet's calculated screening, from 5% at short range to 100% at long range. Spin–orbit coupling is only in the values that name it, which are single points with any moment along the normal. Each listed charge's lowest state in the main cell was tested by our DFT code's search for lower electronic states. A charged cell is corrected to a lone defect by our own form of the dielectric-slab correction (after Komsa and others, Phys. Rev. X 4, 031044), with r²SCAN+rVV10's static polarisabilities and the far atoms' potentials.", "lab_check_and_known_error": "This kind missed its lab check for levels, sites and ionisation energies, and passed it for the type of doping. The levels were measured by tunnelling in Mo and W dichalcogenides on substrates, while these sheets are free, and are themselves uncertain by 0.1 to 0.35 eV. With spin–orbit shifts added, HSE06's one-electron levels missed 21 measured depths by 0.30 eV on average (14% of the gap, against a mark of 10%), mostly by being shallower, and ordered 87% of clearly different pairs rightly. Its charge transition levels missed 12 by 0.29 eV (15%), the screened hybrid's by 0.27 (14%), and both ordered only 55% rightly. HSE06 had the measured type of doping in 24 of 26 cases, and the site, shape or spin in 10 of 14, some of them measured on thicker crystals, and two hosts' ionisation energies missed by 3% on average. Before doubtful measurements were set aside those were 25 of 29, 10 of 15 and, for three hosts, 6%. No formation energy was checked against a measurement. In r²SCAN+rVV10, and mostly in Mo and W dichalcogenides, a cell about twice as large moved formation energies and levels by 0.02 eV on average (under 1% of the mean energy or gap), though a shallow carrier's can move by 0.2. In that functional VASP repeated 49 formation energies to 0.02 eV on average (0.7% of their mean size), and 99 levels to under 0.01 eV (0.3% of the gap). In 59 cases from across this kind, a search with three times the starts found an HSE06 state that was over 0.1 eV lower (4% of a typical gap) at 10 of 195 charges, by up to 0.85 eV, though at none in a Mo or W dichalcogenide.", "definitions": "A defect counts as named while its guests stay near their sites and no other atom leaves its own by most of a bond. Other defects of the same atoms, such as swaps, weren't searched in full. Charge transition levels are thermodynamic, between the lowest shapes and spins found at each charge, and include the weakly screened energy of charging a sheet in vacuum. Of the band gaps, only the screened hybrid's and G₀W₀'s have that energy too, so a level just beyond another method's edge (a negative depth) can be inside a free sheet's gap. The screened hybrid's depths can be a few tenths of an eV too large, as its gap is mostly wider than G₀W₀'s and lacks spin–orbit coupling. A substrate or a dielectric would narrow the gap, and make donors and acceptors shallower. A carrier spreads over the cell if its mean weight on the outer half of the atoms is over 60% of that on all. A charge that is only such a carrier isn't counted, and a method that doesn't hold a charge has no value for its levels. A defect that is positive at mid-gap acts as a donor, and one that is negative as an acceptor, while a neutral one may still be a deep trap. There two charges are given where a level lies within 0.1 eV, and a neutral defect's spread carrier counts as given up. The screening length is 2π times the in-plane polarisability. One-electron levels are Kohn–Sham eigenvalues above that method's valence band, aligned by the far atoms with no charge correction. They're among the ten bands on either side of the last filled one, less those that spread over the cell. Without spin or spin–orbit coupling each holds two electrons. HSE06's solid reservoirs have r²SCAN+rVV10's cells, which are scaled to its own minimum unless they hold layers, chains or molecules. In a limit that is rich in one of the host's elements, the monolayer sets the other's, and no further compound is considered. A method in which the monolayer is unstable against its elements has no such limits. Heights count from the bent sheet, and nearest atoms are in Å from the defect's middle, with z along the normal. Moments are Hirshfeld's. A small v is a vacancy.", "notes": ["This semiconducting 2H form of WTe₂ is metastable. In r²SCAN+rVV10 the 1T′ monolayer is 0.12 eV lower for each formula unit.", "HSE06 suits metals poorly, so its formation energies that rest on metallic vanadium are less sure, though the levels don't rest on that. In HSE06, r²SCAN+rVV10 and rev-vdW-DF2 that metal has a cohesion of about 3.5, 4.9 and 5.6 eV an atom.", "V_W(+1) is counted, in r²SCAN+rVV10 and the runs that start from it, with a net spin of 0 μB.", "V_W(-1) has opposed moments in HSE06, which favours them, so it may be a broken-symmetry stand-in for the true spin state. Its largest moment is 1.4 μB there, and 0.0 in r²SCAN+rVV10.", "At the charge +2, HSE06 didn't hold a further hole at the defect.", "In r²SCAN+rVV10 the level to the charge -2 lies well inside the conduction band, and isn't listed.", "In the screened hybrid the charge +1 is stable over less than 0.15 eV, which is within the method's error."], "host_values": {"lattice_constants_Å": {"HSE06": [3.52], "r²SCAN+rVV10": [3.538], "rev-vdW-DF2": [3.541]}, "bonds_in_HSE06_Å": {"W–Te": [2.71]}, "band_gap_eV": {"HSE06": 1.53, "screened hybrid": 1.9, "r²SCAN+rVV10": 1.18, "rev-vdW-DF2": 1.1, "r²SCAN+rVV10 with spin–orbit coupling": 0.86, "G₀W₀ from r²SCAN, on HSE06's structure": 1.71}, "valence_band_from_the_vacuum_eV": {"HSE06": -5.0, "screened hybrid": -5.2, "r²SCAN+rVV10": -4.88, "rev-vdW-DF2": -4.9, "r²SCAN+rVV10 with spin–orbit coupling": -4.59}, "static_screening_length_in_r²SCAN+rVV10_Å": 61.4, "carriers_trapped_by_the_perfect_sheet": {"about": "In the same cells and methods, the sheet with no defect was searched for a pair of holes or of electrons that traps itself, from joined atoms and broken bonds, and in HSE06 for a single carrier, from a few distortions. A positive depth means that they are lower trapped than in the band, and a negative one that the state is metastable. No barrier to trapping was calculated, and none of this was checked against a measurement.", "states": [{"carriers": "an electron", "structure_in_HSE06": "No bond is made or broken. The largest moment is 0.49 μB, on W.", "transition": "(0/-1)", "below_the_conduction_band_eV": {"HSE06": -0.28, "screened hybrid": -0.08}}]}, "formation_energy_eV_per_formula_unit": {"HSE06": -0.39, "r²SCAN+rVV10": 0.01, "rev-vdW-DF2": 0.06}}, "formation_energy_when_neutral_eV": {"from non-magnetic bcc V and bcc W": {"HSE06": -0.59, "r²SCAN+rVV10": -0.63, "rev-vdW-DF2": -0.49}, "on the two limits": "They are lower bounds, since a guest's own compounds with the host's elements may form first, which can raise them by several eV.", "W-rich, with V from non-magnetic bcc V": {"HSE06": -0.59}, "Te-rich, with V from non-magnetic bcc V": {"HSE06": -0.98}}, "charge_with_the_Fermi_level_at_mid_gap": {"HSE06": "-1", "screened hybrid": "-1", "r²SCAN+rVV10": "-1", "rev-vdW-DF2": "-1"}, "charges_stable_within_the_gap": {"HSE06": [0, -1], "screened hybrid": [1, 0, -1]}, "charge_transition_levels": [{"transition": "(+1/0)", "caution": "Some of these results are doubtful; see the notes after them.", "from_the_vacuum_eV": {"HSE06": -5.11, "screened hybrid": -5.1, "r²SCAN+rVV10": -5.11, "rev-vdW-DF2": -5.11}, "above_the_valence_band_eV": {"HSE06": -0.11, "screened hybrid": 0.1, "r²SCAN+rVV10": -0.23, "rev-vdW-DF2": -0.21}, "below_the_conduction_band_eV": {"HSE06": 1.64, "screened hybrid": 1.8, "r²SCAN+rVV10": 1.41, "rev-vdW-DF2": 1.31}, "notes_on_the_results": {"caution": ["The defect overlaps its images, so this value depends on the cell's size. In r²SCAN+rVV10 it moves by -0.20 eV from Γ to the zone's boundary. At the charge +1, r²SCAN+rVV10 has another shape or spin than HSE06, and rev-vdW-DF2 starts from that."]}}, {"transition": "(0/-1)", "caution": "Some of these results are doubtful; see the notes after them.", "from_the_vacuum_eV": {"HSE06": -4.44, "screened hybrid": -4.44, "r²SCAN+rVV10": -4.46, "rev-vdW-DF2": -4.52, "r²SCAN+rVV10 with spin–orbit coupling": -4.27}, "above_the_valence_band_eV": {"HSE06": 0.56, "screened hybrid": 0.76, "r²SCAN+rVV10": 0.42, "rev-vdW-DF2": 0.38, "r²SCAN+rVV10 with spin–orbit coupling": 0.32}, "below_the_conduction_band_eV": {"HSE06": 0.97, "screened hybrid": 1.14, "r²SCAN+rVV10": 0.76, "rev-vdW-DF2": 0.72, "r²SCAN+rVV10 with spin–orbit coupling": 0.53}, "notes_on_the_results": {"caution": ["In r²SCAN+rVV10 with spin–orbit coupling a carrier spreads over the cell, unlike in HSE06."]}}], "agreement_of_the_methods": "HSE06, r²SCAN+rVV10 and rev-vdW-DF2 agree on the sign of the formation energy from the elements, and span 0.14 eV, or 22% of the largest. HSE06, screened hybrid, r²SCAN+rVV10 and rev-vdW-DF2 agree on its charge at mid-gap. From the vacuum, the 4 functionals' (+1/0) levels span 0.01 eV, or 1% of HSE06's gap. From the vacuum, the 4 functionals' (0/-1) levels span 0.08 eV, or 5% of HSE06's gap.", "states": [{"charge": 1, "method": "HSE06", "net_spin_μB": 2, "structure": "One V lies on a site of W, with 6 Te at 2.69 (×4) and 2.72 (×2) Å and 6 W at 3.54 (×2), 3.59 (×2) and 3.65 (×2) Å.", "largest_moments_μB": ["V 1.63", "W 0.18", "W 0.18", "W -0.18", "W -0.18", "W 0.15", "W 0.15"], "Bader_charges_e": ["V +1.07"], "one_electron_levels_in_the_gap_eV": {"HSE06": ["1.06: up, empty, 53% on W, 26% on V, 21% on Te", "1.27: up, empty, 44% on W, 29% on Te, 28% on V", "1.47: up, empty, 41% on W, 31% on V, 29% on Te", "0.39: down, empty, 61% on W, 30% on Te, 8% on V", "0.44: down, empty, 63% on W, 30% on Te, 7% on V"]}, "charge_correction_eV": 0.63, "nearest_atoms": ["V 0.00 0.00 0.00", "Te -0.01 2.03 1.76", "Te 1.75 -1.02 1.76", "Te -0.01 2.03 -1.76", "Te 1.75 -1.02 -1.76", "Te -1.81 -1.04 1.73", "Te -1.81 -1.04 -1.73", "W 3.54 0.03 0.00", "W 1.79 3.05 0.00", "W 1.80 -3.10 0.00", "W -1.79 3.11 0.00", "W -1.86 -3.14 0.00", "W -3.65 -0.04 0.00"], "next_states_found": [{"higher_by_eV": {"HSE06": 0.06}, "net_spin_μB": 0, "structure": "One V lies on a site of W, with 6 Te at 2.67 (×2) and 2.70 (×4) Å and 6 W at 3.56 (×2), 3.59 and 3.62 (×3) Å. Its moments are opposed (a broken-symmetry state), so this isn't a true gap between multiplets."}, {"higher_by_eV": {"HSE06": 0.14}, "net_spin_μB": 0, "structure": "One V lies 0.14 Å sideways from a site of W, with 6 Te at 2.62 (×2) and 2.70 (×4) Å and 6 W at 3.35 (×2), 3.56 (×2) and 3.75 (×2) Å."}]}, {"charge": 0, "method": "HSE06", "net_spin_μB": 1, "structure": "One V lies on a site of W, with 6 Te at 2.66 (×2) and 2.70 (×4) Å and 6 W at 3.51 (×2), 3.57 (×2) and 3.62 (×2) Å.", "largest_moments_μB": ["V 1.48", "W -0.16", "W -0.16", "W 0.14", "W 0.14", "W -0.14", "W -0.14"], "Bader_charges_e": ["V +1.06"], "one_electron_levels_in_the_gap_eV": {"HSE06": ["1.26: up, empty, 54% on W, 25% on V, 20% on Te", "0.51: down, empty, 60% on W, 32% on Te, 8% on V"], "r²SCAN+rVV10 with spin–orbit coupling": []}, "nearest_atoms": ["V 0.00 0.00 0.00", "Te 1.72 -0.99 1.78", "Te 1.72 -0.99 -1.78", "Te -0.01 2.05 -1.75", "Te -0.01 2.05 1.75", "Te -1.78 -1.02 -1.75", "Te -1.78 -1.02 1.75", "W 1.72 -3.05 0.00", "W 3.51 0.04 0.00", "W -1.78 -3.10 0.00", "W 1.79 3.09 0.00", "W -3.62 -0.04 0.00", "W -1.77 3.16 0.00"], "next_states_found": [{"higher_by_eV": {"HSE06": 0.47}, "net_spin_μB": 3, "structure": "One V lies 0.19 Å sideways from a site of W, with 6 Te at 2.64 (×2), 2.72 (×2) and 2.76 (×2) Å and 4 W at 3.39, 3.47, 3.52 and 3.66 Å."}]}, {"charge": -1, "method": "HSE06", "net_spin_μB": 0, "structure": "One V lies on a site of W, with 6 Te at 2.68 Å and 6 W at 3.56 Å.", "largest_moments_μB": ["V 1.35", "W -0.16", "W -0.16", "W -0.16", "W -0.16", "W -0.16", "W -0.16"], "Bader_charges_e": ["V +1.07"], "one_electron_levels_in_the_gap_eV": {"HSE06": ["1.43: up, empty, 66% on W, 17% on Te, 17% on V", "0.14 (×2): down, filled, 65% on W, 29% on Te, 5% on V"], "r²SCAN+rVV10 with spin–orbit coupling": []}, "charge_correction_eV": 0.68, "nearest_atoms": ["V 0.00 0.00 -0.01", "Te 0.00 2.02 1.76", "Te -1.75 -1.01 1.76", "Te 1.75 -1.01 1.76", "Te -1.75 -1.01 -1.76", "Te 0.00 2.02 -1.77", "Te 1.75 -1.01 -1.77", "W 1.78 -3.08 0.00", "W 3.55 0.00 -0.01", "W -1.78 3.08 0.00", "W -1.78 -3.08 0.00", "W -3.56 0.00 0.00", "W 1.78 3.08 -0.01"], "next_states_found": [{"higher_by_eV": {"HSE06": 0.48}, "net_spin_μB": 2, "structure": "One V lies 0.21 Å sideways from a site of W, with 6 Te at 2.62 (×2) and 2.73 (×4) Å and 4 W at 3.37 (×2) and 3.57 (×2) Å."}]}], "lowest_neutral_shapes_of_the_search": [{"method": "r²SCAN+rVV10, roughly, in the small cell", "above_the_lowest_eV": 0.0, "net_spin_μB": 1, "structure": "One V lies 0.07 Å sideways from a site of W, with 6 Te at 2.66 (×2) and 2.71 (×4) Å and 6 W at 3.50 (×2), 3.57 (×2), 3.65 and 3.68 Å."}, {"method": "r²SCAN+rVV10, roughly, in the small cell", "above_the_lowest_eV": 1.99, "net_spin_μB": 1, "structure": "One V lies 0.13 Å from the sheet's middle plane, in a hollow, with 2 W at 2.58 Å and 6 Te at 2.65 (×4), 2.85 and 2.92 Å. A site of W is empty, and around it Te–Te is 3.44, 3.52, 3.58 (×3), 3.60, 3.71, 3.77 and 3.85 Å, against 3.54 and 3.60 Å in the perfect sheet."}, {"method": "r²SCAN+rVV10, roughly, in the small cell", "above_the_lowest_eV": 2.28, "net_spin_μB": 1, "structure": "One W lies 0.14 Å from the sheet's middle plane, in a hollow, with 1 V at 2.53 Å, 1 W at 2.67 Å and 7 Te at 2.68 (×2), 2.71, 2.73, 2.85, 2.90 and 3.54 Å. One V lies 0.05 Å along the normal and 0.37 Å sideways from a site of W, with 5 W at 2.53, 3.26, 3.36, 3.50 and 3.64 Å and 6 Te at 2.59 (×2), 2.75 and 2.83 (×3) Å. A site of W is empty, and around it Te–Te is 3.33, 3.53 (×2), 3.59, 3.62, 3.71, 3.78, 3.80 and 3.97 Å, against 3.54 and 3.60 Å in the perfect sheet. Those two sites are 3.54 Å apart, in one plane of atoms."}], "run_times": ["r²SCAN+rVV10 single point in our DFT code (36 atoms): 15 s on 4 vCPUs (AMD EPYC).", "r²SCAN+rVV10 rough relaxations of the search, up to eight in turn, in our DFT code, 20 runs (36 atoms): 69 to 2,860 s each on 4 vCPUs (AMD EPYC, Intel Xeon).", "relaxations with a learned potential, and not DFT (36 atoms): 12 s on one shared H100.", "relaxations with the learned potential PET-MAD, and not DFT (36 atoms): 78 s on 16 vCPUs (AMD EPYC).", "r²SCAN+rVV10 single point in our DFT code, 5 runs (108 atoms): 45 to 269 s each on 16 vCPUs (AMD EPYC, Intel Xeon).", "r²SCAN+rVV10 relaxation in our DFT code, 12 runs (108 atoms): 78 to 708 s each on 16 vCPUs (AMD EPYC, Intel Xeon).", "HSE06 single point in our DFT code (108 atoms): 13 s on one H100.", "HSE06 relaxation in our DFT code, 8 runs (108 atoms): 191 to 1,156 s each on 16 vCPUs (AMD EPYC, Intel Xeon).", "HSE06 relaxation in our DFT code (108 atoms): 38 s on one H200.", "HSE06 search for a lower electronic state in our DFT code, 3 runs (108 atoms): 54 to 82 s each on one H200.", "r²SCAN+rVV10 search for a lower electronic state in our DFT code, 3 runs (108 atoms): 347 to 1,553 s each on 16 vCPUs (AMD EPYC, Intel Xeon).", "screened hybrid single point in our DFT code (108 atoms): 33 s on one H200.", "screened hybrid single point with a search for a lower electronic state in our DFT code, 3 runs (108 atoms): 133 to 142 s each on one H200.", "rev-vdW-DF2 single point in our DFT code (108 atoms): 26 s on 16 vCPUs (AMD EPYC).", "rev-vdW-DF2 relaxation with a search for a lower electronic state in our DFT code, 3 runs (108 atoms): 51 to 184 s each on 16 vCPUs (AMD EPYC).", "r²SCAN+rVV10 spin–orbit single point in our DFT code (108 atoms): 17 s on one H200.", "r²SCAN+rVV10 spin–orbit single point with a search for a lower electronic state in our DFT code, 3 runs (108 atoms): 20 to 43 s each on one H200."]}